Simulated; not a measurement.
{"formula": "AcBiSnO6", "space_group": "P-31c", "property": "elastic stiffness", "method": {"name": "r²SCAN, from the stresses under strains of about 1% with the atoms relaxed, at 0 K", "program": "dft", "known_error": "In our tests of r²SCAN on semiconductors and insulators without moments, the bulk modulus was typically 6% from the measured one (167 crystals), and the shear modulus 4%, mostly too high (57)."}, "notes": ["The constants are the independent ones, in Voigt's notation, with x along a and y in the plane of a and b.", "The first three moduli are a polycrystal's, as Hill's means of Reuss's and Voigt's bounds, and they give the sound speeds and the Debye temperature. The hydrostatic bulk modulus is a single crystal's, in the limit of zero pressure. The minimum conductivity is Cahill's estimate of what vibrations alone would carry in the same solid fully disordered, at high temperature, and isn't the crystal's.", "An elastically stable crystal can still have unstable vibrations.", "The values leave out spin–orbit coupling.", "The remaining notes are on the crystal's structure and ground state.", "The gap of an oxide of Zn, Cd, In or tetravalent Sn in r²SCAN is often half the real one."], "structure": {"cell": {"a": 5.493, "c": 10.813}, "sites": [["Bi", "2c", "1/3", "2/3", 0.25], ["Ac", "2b", 0, 0, 0], ["Sn", "2d", "2/3", "1/3", 0.25], ["O", "12i", 0.0044, 0.3721, 0.6429]], "relaxed_in": "r²SCAN", "starting_structure": "a calculated one from the Alexandria database"}, "values": {"bulk_modulus_GPa": 122, "shear_modulus_GPa": 48.5, "young_modulus_GPa": 128, "poisson_ratio": 0.32, "elastically_stable": true, "elastic_constants_GPa": {"C11": 217, "C12": 113, "C13": 83.0, "C33": 142, "C44": 54.5, "C15": 20.6}, "density_g_per_cm3": 7.65, "hydrostatic_bulk_modulus_GPa": 117, "bulk_modulus_bounds_GPa": [117, 126], "shear_modulus_bounds_GPa": [45.0, 52.0], "universal_anisotropy_index": 0.86, "bulk_over_shear_modulus": 2.51, "young_moduli_along_x_y_z_GPa": [128, 128, 100], "linear_compressibilities_along_x_y_z_per_TPa": [1.78, 1.78, 4.97], "longitudinal_sound_speed_km_per_s": 4.94, "transverse_sound_speed_km_per_s": 2.52, "mean_sound_speed_km_per_s": 2.82, "debye_temperature_K": 335, "minimum_lattice_thermal_conductivity_W_per_m_K": 0.88}, "ground_state": {"method": "r²SCAN", "program": "dft", "energy_above_hull_meV_per_atom": 0, "magnetic_order": "none"}, "run_times": {"this_property": ["r²SCAN relaxation in a fixed cell for the elastic constants, 5 runs (18 atoms, 75 k-points): from 10 s (1 step) to 67 s (6 steps) on 16 vCPUs (Intel Xeon), summing to 4.3 min."]}}